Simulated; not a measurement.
{"formula": "La2CoO4", "space_group": "Cmce", "property": "phonon spectrum", "method": {"name": "harmonic phonons by finite displacements in r²SCAN+U", "program": "Our DFT code for the forces and phonopy 4.13 for the interpolation, with our own scripts for the force constants and sums", "known_error": "In our tests of r²SCAN, 11 of 136 crystals with a measured structure had an imaginary mode, and in 7 crystals whose lowest mode was at 20i to 73i cm⁻¹, VASP's lay within 9 cm⁻¹ of it."}, "notes": ["The force constants are from frozen waves at 6 distinct wavevectors, on a superlattice that is at least 10 Å across.", "The LO–TO splitting is from Born charges and ε∞ found by perturbation theory in our DFT code with PBEsol+U, on the crystal as relaxed in PBEsol+U, with a U of 3.32 eV on Co, so the longitudinal modes and the highest frequency are less sure than the rest.", "The zone's boundary is listed only where a wave doubles the cell.", "A negative frequency is an imaginary one.", "Wavevectors q are in the reciprocal axes of the conventional cell. After ≡ comes the shortest equivalent one.", "The remaining notes are on the crystal's structure and ground state.", "In our tests on oxides, the gap in r²SCAN with a U missed measured ones by 0.5 eV on average, and was about as often too wide as too narrow.", "r²SCAN+U can choose the wrong magnetic order, or give one to a crystal that really has none."], "caution": "Some of these results are doubtful; see the notes after them.", "structure": {"cell": {"a": 5.465, "b": 12.581, "c": 5.672}, "sites": [["La", "8f", 0, 0.1379, 0.4839], ["Co", "4a", 0, 0, 0], ["O", "8e", 0.25, 0.484, 0.25], ["O", "8f", 0, 0.1814, 0.0653]], "relaxed_in": "r²SCAN+U (U = 2.3 eV on Co)", "starting_structure": "a calculated one from the Open Quantum Materials Database"}, "values": {"has_imaginary_modes": true, "most_imaginary_frequency_cm-1": -35, "most_imaginary_at": "q = (1, 0, 0) ≡ (0, 1, 0)", "highest_frequency_cm-1": 686, "optical_frequencies_at_gamma_cm-1": [37, 72, 82, 87, 110, 110, 122, 144, 146, 150, 154, 158, 158, 169, 189, 192, 198, 198, 226, 233, 259, 260, 285, 288, 292, 303, 305, 318, 325, 356, 366, 386, 406, 474, 494, 497, 597, 624, 686], "frequencies_at_zone_boundary_cm-1": {"q = (1, 0, 0) ≡ (0, 1, 0)": [-35, 42, 53, 71, 77, 96, 104, 119, 130, 132, 133, 137, 137, 147, 152, 154, 155, 167, 174, 223, 226, 234, 240, 246, 260, 286, 288, 303, 323, 331, 337, 341, 343, 394, 421, 447, 474, 483, 582, 597, 624, 686], "q = (1, 0, 1/2) ≡ (0, 1, 1/2)": [-32, -32, 55, 55, 79, 79, 108, 108, 112, 112, 130, 130, 154, 154, 164, 164, 180, 180, 211, 211, 240, 240, 246, 246, 268, 268, 288, 288, 304, 304, 342, 342, 369, 369, 449, 449, 505, 505, 541, 541, 677, 677], "q = (0, 0, 1/2)": [59, 59, 68, 68, 72, 72, 84, 84, 113, 113, 117, 117, 155, 155, 187, 187, 191, 191, 211, 211, 218, 218, 260, 260, 275, 275, 285, 285, 298, 298, 324, 324, 370, 370, 458, 458, 506, 506, 541, 541, 678, 678], "q = (1/2, 1/2, 0)": [65, 65, 89, 89, 97, 97, 116, 116, 132, 132, 136, 136, 148, 148, 172, 172, 203, 203, 220, 220, 234, 234, 262, 262, 272, 272, 290, 290, 318, 318, 327, 327, 370, 370, 426, 426, 489, 489, 556, 556, 667, 667], "q = (1/2, 1/2, 1/2)": [67, 67, 74, 74, 92, 92, 94, 94, 128, 128, 132, 132, 158, 158, 168, 168, 190, 190, 225, 225, 245, 245, 254, 254, 294, 294, 309, 309, 320, 320, 333, 333, 357, 357, 449, 449, 487, 487, 604, 604, 622, 622]}, "dispersion_cm-1": {"(ζ, 0, 0)": {"ζ = 0": [0, 0, 0, 37, 72, 87, 110, 110, 122, 144, 146, 150, 154, 158, 158, 169, 173, 192, 198, 198, 202, 226, 233, 259, 260, 285, 292, 303, 305, 318, 325, 356, 366, 386, 406, 417, 474, 494, 497, 624, 633, 686], "ζ = 1/2*": [53, 73, 85, 96, 98, 103, 104, 121, 123, 127, 131, 143, 152, 157, 175, 176, 197, 207, 213, 215, 231, 249, 258, 259, 272, 274, 284, 294, 299, 321, 333, 350, 359, 371, 403, 463, 463, 497, 556, 556, 667, 668], "ζ = 1": [-35, 42, 53, 71, 77, 96, 104, 119, 130, 132, 133, 137, 137, 147, 152, 154, 155, 167, 174, 223, 226, 234, 240, 246, 260, 286, 288, 303, 323, 331, 337, 341, 343, 394, 421, 447, 474, 483, 582, 597, 624, 686]}, "(0, ζ, 0)": {"ζ = 0": [0, 0, 0, 37, 72, 82, 87, 110, 110, 122, 144, 146, 150, 154, 158, 159, 169, 189, 192, 198, 198, 233, 259, 260, 285, 288, 292, 301, 305, 318, 325, 353, 366, 386, 406, 429, 474, 497, 568, 597, 624, 686], "ζ = 1/2*": [35, 39, 40, 41, 77, 89, 93, 97, 119, 127, 140, 144, 145, 149, 154, 157, 161, 170, 195, 216, 218, 223, 248, 258, 268, 287, 296, 299, 313, 326, 328, 349, 362, 396, 399, 439, 474, 493, 576, 597, 624, 686], "ζ = 1": [-35, 42, 53, 71, 77, 96, 104, 119, 130, 132, 133, 137, 137, 147, 152, 154, 155, 167, 174, 223, 226, 234, 240, 246, 260, 286, 288, 303, 323, 331, 337, 341, 343, 394, 421, 447, 474, 483, 582, 597, 624, 686]}, "(0, 0, ζ)": {"ζ = 0": [0, 0, 0, 37, 72, 82, 87, 110, 113, 122, 144, 146, 150, 154, 158, 159, 189, 192, 195, 198, 198, 226, 233, 260, 285, 288, 292, 294, 303, 305, 318, 356, 366, 376, 406, 474, 476, 494, 497, 597, 659, 686], "ζ = 1/4*": [43, 46, 50, 61, 67, 82, 91, 93, 102, 115, 136, 141, 153, 153, 164, 178, 180, 190, 194, 209, 222, 224, 231, 268, 276, 280, 291, 299, 300, 302, 313, 342, 368, 376, 421, 484, 490, 496, 506, 582, 666, 685], "ζ = 1/2": [59, 59, 68, 68, 72, 72, 84, 84, 113, 113, 117, 117, 155, 155, 187, 187, 191, 191, 211, 211, 218, 218, 260, 260, 275, 275, 285, 285, 298, 298, 324, 324, 370, 370, 458, 458, 506, 506, 541, 541, 678, 678]}}, "density_of_states": {"bin_width_cm-1": 40, "percent_of_modes": [1, 8, 12, 13, 8, 9, 9, 9, 7, 4, 2, 3, 5, 2, 2, 2, 3, 1], "percent_imaginary": 0.2}, "mean_frequency_cm-1": null, "zero_point_energy_meV_per_atom": null, "vibrational_entropy_J_per_K_mol_atoms": null, "isochoric_heat_capacity_J_per_K_mol_atoms": null}, "ground_state": {"method": "r²SCAN+U", "program": "our DFT code", "energy_above_hull_meV_per_atom": 13, "magnetic_order": "antiferromagnetic"}, "notes_on_the_results": {"notes": ["There are imaginary modes at 2 of the 6 wavevectors that were calculated. The lowest calculated mode is 35i cm⁻¹ at the zone-boundary point q = (1, 0, 0) ≡ (0, 1, 0). It has 63% of its kinetic energy on O and 37% on La, and moves the atoms mostly along a. O moves furthest. So the crystal would distort at 0 K, unless zero-point motion prevents it. Heat can make such a structure stable, which harmonic phonons can't show. The interpolation between the waves goes down to 46i cm⁻¹, which may be its own error.", "The optical frequencies at Γ are without the shift of the longitudinal modes, which takes none above the highest.", "The sums over the modes don't count as values, since they need every mode to be real. With every imaginary mode, which is 0.2% of all, taken as a real one of the same size, the sums over the zone give a mean frequency of 263 cm⁻¹, a zero-point energy of 48.9 meV per atom, and at 298 K an entropy of 26.3 and a heat capacity of 21.3 J/(K·mol of atoms).", "The forces are those of its calculated antiferromagnetic order at 0 K.", "The dispersion's lines are in the reciprocal axes of the conventional cell, and run from Γ up to the wave that doubles the primitive cell. A point with * is interpolated, which is least sure for the lowest branches, and can make a real mode imaginary. At ζ = 0 the longitudinal modes have their shift for that direction. Here the interpolation may well make the lowest modes too soft."]}, "run_times": {"this_property": ["Our DFT code, r²SCAN+U single point, 62 runs (spin-polarised): from 41 s (14 atoms, 128 k-points) to 3.9 min (28 atoms, 64 k-points) on 16 vCPUs (AMD EPYC), summing to 1.7 h.", "Our DFT code, PBEsol+U single point, 4 runs (14 atoms, spin-polarised): from 11 s (36 k-points, light settings) to 18 s (48 k-points) on 4 vCPUs (AMD EPYC), summing to 59 s.", "Our DFT code, PBEsol+U single point (14 atoms, 200 k-points, spin-polarised): 19 s on 16 vCPUs (AMD EPYC).", "Our DFT code, PBEsol+U search for the lowest filling of the orbitals, 2 runs (14 atoms, 3×3×3 k-mesh, spin-polarised, light settings): 11 to 64 s each on 4 vCPUs (AMD EPYC).", "Our DFT code, PBEsol+U relaxation (14 atoms, 48 k-points, spin-polarised, 7 steps): 15 s on 16 vCPUs (AMD EPYC).", "Our DFT code, PBEsol+U single point with band energies, 2 runs (14 atoms, 200 k-points, spin-polarised): 13 s (bands at 10 k-points) and 15 s (bands at 88 k-points) on 16 vCPUs (AMD EPYC).", "Our DFT code, PBEsol+U DFPT permittivity and Born charges with their ground state (14 atoms, 96 k-points, 384-point k-mesh for the field's response in a reduced basis, spin-polarised): 4.1 min on 16 vCPUs (AMD EPYC).", "phonopy, phonon spectrum and thermal properties from given force constants (14 atoms): 4 s on 4 vCPUs (AMD EPYC).", "phonopy, phonon density of states from given force constants (14 atoms): 2 s on 4 vCPUs (AMD EPYC).", "phonopy, phonon dispersion from given force constants (14 atoms): 2 s on 4 vCPUs (AMD EPYC).", "Together these used 29 vCPU-hours."]}}